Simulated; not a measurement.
{"formula": "Zr6CoIn2", "space_group": "P-62m", "property": "vacancy", "of": {"defect": "In vacancy", "charge": 0}, "method": {"name": "r²SCAN supercell, relaxed in a fixed cell", "program": "dft", "known_error": "In 25 pure metals the vacancy's energy was 0.3 eV from the measured one on average and up to 1.1 eV off; no alloy or metallic compound was checked, and of magnetic compounds only two oxides, whose O vacancies were 0.3 and 0.9 eV too high."}, "notes": ["It is in a ferromagnetic supercell of 54 atoms that repeats every 10.6 Å.", "In the compound the chemical potential of In is at most its element's, and wherever it is lower, the vacancy costs less by as much.", "The remaining notes are on the crystal's structure and ground state.", "r²SCAN puts the magnetic metals Cr, Fe and Co too low in energy beside many of their compounds, so one that has been made can seem unstable, most of all where that element is among its competing phases."], "caution": "The crystal's structure or ground state is in some doubt; see the notes after the results.", "values": {"formation_energy_with_its_atom_put_in_its_element_eV": 3.0, "the_same_with_no_atom_moved_eV": 3.23, "element_as": "tetragonal In (space group I4/mmm)", "change_of_net_moment_muB": -2.5}, "structure": {"cell": {"a": 8.125, "c": 3.394}, "sites": [["Zr", "3f", 0.3899, 0, 0], ["Zr", "3g", 0.7607, 0, 0.5], ["Co", "1a", 0, 0, 0], ["In", "2d", "1/3", "2/3", 0.5]], "relaxed_in": "r²SCAN", "starting_structure": "a calculated one from the Materials Cloud three-dimensional crystals database, as copied in the data set Massive Atomic Diversity"}, "ground_state": {"method": "r²SCAN", "program": "dft", "energy_above_hull_meV_per_atom": 23, "magnetic_order": "ferromagnetic", "kind_of_order_is_decided_in_this_method": false}, "notes_on_the_results": {"notes": ["Relaxing moves the nearest atoms: 9 Zr by between 0.20 Å inwards and 0.02 Å outwards; 2 In by 0.15 Å outwards.", "A learned potential (PET-OMat) gave DFT its first guess, and found no other low minimum by pushing the atoms around this vacancy.", "The remaining notes are on the crystal's structure and ground state.", "The magnetic order is undecided, since a rougher run with opposed spins, which are slight within the atomic spheres, ended near or below parallel spins and wasn't followed up. DFT often gives a metal weak moments that the real one lacks, so this one's may not be real."]}, "run_times": {"this_property": ["The learned potential PET-OMat, relaxations of a supercell with a vacancy (53 atoms, 1 defect position): 25 s on 16 vCPUs (AMD EPYC).", "r²SCAN relaxation in a fixed cell, 2 runs (3×3×3 k-mesh, spin-polarised): 2.1 min (54 atoms, 4 steps) and 3.9 min (53 atoms, 6 steps) on 16 vCPUs (AMD EPYC).", "r²SCAN single point, 2 runs (9 atoms, spin-polarised): 21 s (162 k-points) and 5.4 min (672 k-points) on 4 vCPUs.", "r²SCAN single point, 2 runs (53 atoms, spin-polarised): 2.0 min (3×3×3 k-mesh) and 4.2 min (112 k-points) on 16 vCPUs (AMD EPYC).", "Together these used 3.8 vCPU-hours.", "Its runs, timed or not, include those on the perfect crystal, but not any shared ones behind its element's energy."]}}